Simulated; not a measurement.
{"property": "capture of carriers at a defect's level", "host": "monoclinic HfO₂", "formula": "HfO2", "space_group": "P2_1/c", "defect": "Nb on a site of Hf next to a vacancy of O", "symbol": "Nb_Hf–v_O", "level": "(+2/+1)", "lies_on": "site 2 of O's 2 kinds (3 Hf at a mean 2.08 Å in the crystal)", "series": ["Capture at the levels of Nb_Hf–v_O in monoclinic HfO₂", "Capture at the (+2/+1) level of Nb_Hf in monoclinic HfO₂, alone and with a neighbouring defect", "Capture at the (+2/+1) level of v_O in monoclinic HfO₂, alone and with a neighbouring defect"], "method": "Every value is calculated by DFT, and not measured, in our plane-wave PAW DFT code. Each is under its method's name: the screened hybrid HSE06; DD-r²SCAN, which is r²SCAN with a share of 1/ε∞ = 0.22 of unscreened exact exchange; the middle-range hybrid HISS; or plain r²SCAN, whose gap is too narrow. The cell has 144 sites, on r²SCAN's lattice, with one mean-value k-point and smooth cutoffs centred on 510 eV (HSE06 and HISS) and 540 eV (DD-r²SCAN and r²SCAN). Each charge's start came from a search of many sites, shapes and spins in r²SCAN and HSE06, on an earlier build. HSE06 relaxed those starts. To find two states that a downhill path joins, one charge's structure is then given the other charge and relaxed. Each method relaxed both states at those spins, and followed each along the line through the minima, with closed shells kept unpolarised. Lower electronic states were searched for at both minima's structures, and not at the other points. The points take a looser SCF tolerance than the default, which moved a test's energy by under 0.2 meV. Where the carrier leaves its orbital on the defect, the difference of the two curves is extended as a straight line. Levels have Kumagai and Oba's correction (Phys. Rev. B 89, 195205), and count from that method's own band edges. The ions beyond the cell are added, as a second vibration that a point charge displaces, to the relaxation energies, Huang–Rhys factors, light, barriers and cross-sections. Cross-sections follow Alkauskas, Yan and Van de Walle (Phys. Rev. B 90, 075202), on each method's anharmonic curves. All take HSE06's electron–phonon coupling with the bands within 26 meV of the edge, uncorrected for the cell's charge, and a point charge's Sommerfeld factor at HSE06's harmonic mean mass. That analysis is by our own code. There is no spin–orbit coupling, dispersion term, vibrational entropy or narrowing of the gap by vibrations.", "lab_check": {"result": "This kind missed most of the marks that were set before it was compared with measurements. Only its levels passed. The figures are HSE06's, mostly for Si, Ge and GaN, and no gate oxide or silicon nitride was checked.", "levels": "Passed in HSE06 and DD-r²SCAN, and missed in the other two. 55 of 57 were found, and missed by 0.13 eV on average (10% of the gap), and by up to 0.67. DD-r²SCAN's missed by 0.13, HISS's by 0.18 and r²SCAN's by 0.28. Differences within a host missed by 0.14 eV, which is 90% of their mean size, though those over 0.2 eV had the right sign in 93% of pairs. The only three in oxides (Ga₂O₃ and ZnO) were all about 0.4 eV too shallow (34 to 71% of their depth). HSE06's gaps of GaN and AlN are 8% too narrow, and the other hybrids' 5 to 16% too wide. Oxides' gaps may be further off.", "relaxation_energies": "Missed. 20 were too large by 0.17 eV on average (53% of the measured mean), as an offset and not a factor, and the other hybrids' were larger still. In GaN about 0.07 eV of that comes from how the measured ones are defined. Changes within a host were good to 28%, and those over 0.1 eV had the right sign in 96% of pairs. Ten phonon energies were 37% too low, largely as they leave out the ions beyond the cell.", "light": "Missed. All 16 energies were too low, by 0.45 eV on average (17%; DD-r²SCAN's missed by 12% and HISS's by 11%) and by up to 1.3 in ZnO, though changes over 0.2 eV within a host all had the right sign. Ten widths in GaN were within 11% on average, but their order was unreliable.", "cross_sections": "Missed badly. 30 of 44 got a value. The 16 that release under three times their relaxation energy were off by a median factor of 10, and by up to 10⁵. The other 14 were off by a median factor of about 6,000, and by up to 10¹⁰ or more, nearly all too low, as were all 7 at attractive centres.", "barriers": "Missed. The cross-sections' own had a value for only 11, which missed by 0.02 eV on average, or as much as their size. Of the 16 classical barriers on the curves, 8 were under 0.1 eV, and the rest were 0.12 to 2.3 eV. So a high barrier or a small cross-section here doesn't show that the real capture is slow."}, "known_error": "A random sample, of 69 levels of 25 defects, was repeated in HSE06 in a cell about twice as large, at one k-point. In gaps over 2 eV the levels moved by 0.3% of the gap on average, the relaxation energies by 1.5% of their mean and the barriers by 5% of theirs. In narrower gaps those were 1.3%, 7% and 27%, the last mostly in a few cases. Cross-sections typically moved under twofold, but at worst by over 10⁵ (in Ge). By the later, fuller set of those repeats, about one in nine distances between the minima, and one in seven Huang–Rhys factors, moved by 10% or more. Searching 26 crossings in all coordinates changed their barriers by about 20% of their mean, and lowered 5 by over 0.1 eV. In a small cell, VASP's HSE06 repeated 172 sums of the two relaxation energies to 0.3% of their mean in the wider gaps, and to 0.5% in the narrower. In one more it ended in another electronic state, and was 55% higher. A barrier that rests on an extended curve is rough. Searching 61 defects again, with three times the random moves, found a lower state at 7 of their 183 stable charges (4%).", "definitions": "Q is the mass-weighted distance along the straight line from the higher charge's minimum (x = 0) to the lower's (x = 1). A charge's relaxation energy is its energy at the other's structure above its own minimum. Its phonon energy is from the cell's curvature along Q about that minimum, and its Huang–Rhys factor counts the phonons in its relaxation. A barrier on the curves is the least classical energy at which the two states meet, with the carrier at its band's edge. Tunnelling or a crossing off the line can make a real activation energy far lower, and a repulsive centre's field adds to it. Marcus's is (released − λ)²/4λ, for the mean relaxation energy λ, where the two are within twofold. A capture is inverted if it releases more than the final charge's relaxation energy. Light's energies are vertical ones, between the level and that band's edge. They're given where they lie in the gap and both charges keep the carrier on the defect, and don't show that it glows. A width is at half height, for a Gaussian. It takes one vibration along the line for all those in the cell, and so is narrower than they would give wherever soft and stiff ones both take part. A cross-section is for direct capture by many phonons alone, into one final structure, and is the coefficient over √(3kT/m), with the density-of-states mass. It leaves out capture through excited or hydrogen-like states, other vibrations, Auger capture and light, so a real one can be far larger. The carrier is taken to be in its band, though many oxides trap holes by themselves. A host's atom between the sites, with an empty site beside it, has sometimes just swung aside by about 1 Å, with its bonds whole. A small v is a vacancy.", "notes_with_values_in_HSE06_unless_they_name_another_method": ["In this host HSE06 traps a hole with no defect, about 0.11 eV from its band's edge. So a defect binds one only by as much as its level is deeper than that.", "Some of these results are doubtful; see the notes after them."], "band_gap_eV": {"HSE06": 5.72, "DD-r²SCAN": 6.58, "HISS": 6.58, "r²SCAN": 4.59}, "level_above_valence_band_eV": {"HSE06": 3.53, "DD-r²SCAN": 4.03, "HISS": 4.21, "r²SCAN": 2.78}, "distance_between_the_minima_u½Å": {"HSE06": 3.5, "DD-r²SCAN": 3.59, "HISS": 4.15, "r²SCAN": 3.17}, "longest_move_of_an_atom_Å": {"HSE06": 0.16, "DD-r²SCAN": 0.16, "HISS": 0.18, "r²SCAN": 0.15}, "part_of_each_relaxation_energy_from_ions_beyond_the_cell_eV": 0.28, "states": [{"charge": 2, "net_spin_μB": 1, "structure_in_HSE06": "One Nb lies on a 7-fold site of Hf, with 6 O at 1.91 to 2.23 Å. A 3-fold site of O is empty, 2.23 Å from the Nb.", "relaxation_energy_eV": {"HSE06": 1.02, "DD-r²SCAN": 1.05, "HISS": 1.16, "r²SCAN": 0.94}, "phonon_energy_meV": {"HSE06": 22, "DD-r²SCAN": 22, "HISS": 21, "r²SCAN": 23}, "Huang_Rhys_factor": {"HSE06": 37.0, "DD-r²SCAN": 39.0, "HISS": 45.0, "r²SCAN": 31.0}}, {"charge": 1, "net_spin_μB": 0, "structure_in_HSE06": "One Nb lies on a 7-fold site of Hf, with 6 O at 1.89 to 2.29 Å. A 3-fold site of O is empty, 2.14 Å from the Nb.", "relaxation_energy_eV": {"HSE06": 1.01, "DD-r²SCAN": 1.07, "HISS": 1.25, "r²SCAN": 0.9}, "phonon_energy_meV": {"HSE06": 23, "DD-r²SCAN": 23, "HISS": 23, "r²SCAN": 23}, "Huang_Rhys_factor": {"HSE06": 35.0, "DD-r²SCAN": 37.0, "HISS": 45.0, "r²SCAN": 30.0}}], "electron_capture": {"reaction": "Nb_Hf–v_O(+2) + e⁻ → Nb_Hf–v_O(+1)", "centre": "attractive", "energy_released_eV": {"HSE06": 2.19, "DD-r²SCAN": 2.55, "HISS": 2.36, "r²SCAN": 1.81}, "barrier_rests_on_an_extended_curve_in": "HISS", "Marcus's_barrier_eV": {"HSE06": 0.34, "DD-r²SCAN": 0.53, "HISS": 0.28, "r²SCAN": 0.22}, "emitted_light_eV": {"HSE06": 1.18, "DD-r²SCAN": 1.49, "HISS": 1.12, "r²SCAN": 0.91}, "its_width_at_0_K_eV": {"HSE06": 0.46, "DD-r²SCAN": 0.47, "HISS": 0.48, "r²SCAN": 0.45}, "absorbed_light_that_frees_the_carrier_eV": {"HSE06": 3.21, "DD-r²SCAN": 3.6, "HISS": 3.52, "r²SCAN": 2.75}, "doubts_on_the_cross_section": "With the coupling at Nb_Hf–v_O(+2) instead, HSE06 gives 2.8e-19 cm². An attractive centre often captures much faster through its hydrogen-like states.", "direct_multiphonon_cross_section_at_300_K_cm²": {"HSE06": 5.5e-17, "DD-r²SCAN": 8.3e-19, "HISS": 2.1e-16, "r²SCAN": 7.1e-16}, "its_range_among_the_hybrids_in_decades": 2.4, "in_HSE06": {"coupling_eV_per_u½Å": 0.022, "coupling_taken_at": "Nb_Hf–v_O(+1)", "Sommerfeld_factor_at_300_K": 21.0, "coefficient_at_300_K_cm³_per_s": 5.2e-10, "cross_section_cm²": {"150 K": 1.5e-17, "450 K": 2e-16}, "its_activation_energy_near_300_K_eV": 0.07}}, "hole_capture": {"reaction": "Nb_Hf–v_O(+1) + h⁺ → Nb_Hf–v_O(+2)", "centre": "repulsive", "energy_released_eV": {"HSE06": 3.53, "DD-r²SCAN": 4.03, "HISS": 4.21, "r²SCAN": 2.78}, "Marcus's_barrier_eV": {"HSE06": 1.55, "DD-r²SCAN": 2.08, "HISS": 1.88, "r²SCAN": 0.94}, "emitted_light_eV": {"HSE06": 2.51, "DD-r²SCAN": 2.98, "HISS": 3.06, "r²SCAN": 1.84}, "its_width_at_0_K_eV": {"HSE06": 0.47, "DD-r²SCAN": 0.48, "HISS": 0.48, "r²SCAN": 0.47}, "absorbed_light_that_frees_the_carrier_eV": {"HSE06": 4.54, "DD-r²SCAN": 5.09, "HISS": 5.46, "r²SCAN": 3.68}, "doubts_on_the_cross_section": "In HSE06 the capture releases over three times its relaxation energy, where one vibration gives far too little, and other routes usually take over. The coupling along the line is very weak, as it is where symmetry forbids it, so other vibrations, or a band just past the edge, may carry the capture.", "direct_multiphonon_cross_section_at_300_K_cm²": {"HSE06": "under 1e-24", "DD-r²SCAN": "under 1e-24", "HISS": "under 1e-24", "r²SCAN": "under 1e-24"}, "in_HSE06": {"coupling_eV_per_u½Å": 0.0016, "coupling_taken_at": "Nb_Hf–v_O(+2)", "Sommerfeld_factor_at_300_K": 0.0014}}, "agreement_between_methods": {"the_level_lies": {"in the gap's upper half": "HSE06, DD-r²SCAN, HISS and r²SCAN"}, "the_lower_barrier_on_the_curves_is": {"the electron's": "HSE06, DD-r²SCAN, HISS and r²SCAN"}, "the_electron's_capture_is": {"inverted": "HSE06, DD-r²SCAN, HISS and r²SCAN"}, "the_hole's_capture_is": {"inverted": "HSE06, DD-r²SCAN, HISS and r²SCAN"}, "range_of_λ_among_the_hybrids_as_percent_of_its_mean": 17}, "atoms_in_HSE06": {"orbital_that_takes_the_carrier": "By Löwdin's projections at x = 0.5 and one k-point, which can make like atoms differ, it has 46% on Nb1 (mostly d), 19% on Hf1 (mostly d) and 13% on Hf2 (mostly d), and 2% on the half of the atoms that is furthest from the defect.", "bonds_and_near_distances_that_change_most_Å_from_+2_to_+1": ["Hf1–Hf2 4.209 → 3.933", "Hf2–Nb1 3.655 → 3.421", "Hf1–Nb1 3.470 → 3.288", "O12–Hf2 2.052 → 2.193", "Hf1–O11 2.150 → 2.247", "Hf3–O4 2.288 → 2.201", "O3–Nb1 2.013 → 2.099", "Hf1–O10 2.045 → 2.114", "O6–Nb1 2.230 → 2.290"], "shortest_distances_between_a_vacancy's_neighbours_Å": ["Hf–Nb 3.47 → 3.29 (3.31 in the perfect crystal)", "Hf–Nb 3.66 → 3.42 (3.41 in the perfect crystal)", "Hf–Hf 4.21 → 3.93 (3.91 in the perfect crystal)"], "columns": "atom | place at x = 0, in Å from the defect's middle | move to x = 1, in Å | moments at x = 0 and 1, in μB | Bader charges likewise", "nearest_atoms": ["Nb1 | -0.36 -0.34 -1.00 | 0.04 0.06 0.07 | 0.56 0.00 | 2.56 2.19", "O1 | 0.77 1.12 -1.51 | 0.00 0.03 -0.02 | 0.00 0.00 | -1.30 -1.29", "O2 | 1.29 -1.32 -0.56 | 0.01 -0.01 -0.04 | 0.04 0.00 | -1.34 -1.32", "O3 | -1.01 -1.76 -2.27 | 0.00 0.00 0.02 | 0.02 0.00 | -1.35 -1.37", "O4 | -1.68 0.80 0.12 | -0.12 0.01 -0.05 | 0.04 0.00 | -1.40 -1.40", "O5 | -1.51 0.72 -2.51 | 0.00 0.02 -0.01 | 0.02 0.00 | -1.38 -1.39", "Hf1 | 2.21 -0.80 1.29 | -0.12 0.06 -0.03 | 0.13 0.00 | 2.68 2.56", "Hf2 | -0.91 1.98 1.77 | 0.08 -0.12 -0.08 | 0.07 0.00 | 2.72 2.62", "O6 | -1.42 -1.82 0.28 | -0.03 -0.02 0.02 | 0.01 0.00 | -1.39 -1.40", "O7 | 0.01 1.05 3.41 | -0.02 0.04 0.07 | 0.01 0.00 | -1.38 -1.38", "O8 | 0.87 -2.13 2.01 | 0.00 -0.05 -0.01 | 0.01 0.00 | -1.36 -1.37", "O9 | 0.92 2.84 1.91 | 0.01 0.03 0.03 | 0.01 0.00 | -1.37 -1.37", "Hf3 | -2.60 2.30 -1.34 | 0.00 -0.01 -0.01 | 0.01 0.00 | 2.78 2.77", "O10 | 3.63 -1.88 0.29 | -0.04 0.03 0.00 | 0.00 0.00 | -1.38 -1.40", "O11 | 3.24 -1.80 2.89 | -0.02 0.01 0.01 | 0.00 0.00 | -1.40 -1.41", "O12 | -1.88 3.39 2.91 | 0.01 -0.01 -0.01 | 0.00 0.00 | -1.39 -1.40"]}, "curves_in_HSE06": {"columns": "x | Q in u½Å | the cell's energy in eV above its own minimum, of Nb_Hf–v_O(+2) | of Nb_Hf–v_O(+1). Brackets mark a point that the curve leaves out, as one charge's electrons are changing their state there or before it, and a dash one that wasn't obtained.", "points": ["-1.80 | -6.30 | 2.630 | –", "-1.37 | -4.78 | 1.429 | (3.631)", "-0.92 | -3.20 | 0.613 | 2.493", "-0.44 | -1.54 | 0.138 | 1.464", "0.00 | 0.00 | 0.000 | 0.727", "0.25 | 0.87 | 0.045 | 0.416", "0.50 | 1.75 | 0.181 | 0.188", "0.75 | 2.62 | 0.411 | 0.048", "1.00 | 3.50 | 0.740 | 0.000", "1.43 | 5.00 | 1.541 | 0.147", "1.86 | 6.51 | 2.660 | 0.611", "2.29 | 8.01 | 4.094 | 1.411", "2.73 | 9.56 | 5.898 | 2.612"]}, "host_crystal": {"primitive_cell_Å": ["5.1136 0.0000 -0.0068", "0.0000 5.1816 0.0000", "-0.8647 0.0000 5.2237"], "supercell_matrix": [[-1, 2, -1], [1, 2, 1], [2, -1, -1]], "nearest_image_Å": 12.4, "means_over_directions_in_r²SCAN": {"optical_permittivity": 4.55, "static_permittivity": 17.6, "mean_longitudinal_optical_phonon_meV": 83}, "masses_of_one_band_and_valley_in_HSE06": {"electron": {"density_of_states": 1.6, "harmonic_mean": 1.3}, "hole": {"density_of_states": 3.1, "harmonic_mean": 2.7}}}, "notes_on_the_results": {"notes_with_values_in_HSE06_unless_they_name_another_method": ["At the other charge's structure Nb_Hf–v_O(+1) has a lower electronic state than the one whose values are given: by 0.06 eV in HSE06 (net spin 0 μB), 0.15 eV in DD-r²SCAN (net spin 0 μB) and 0.22 eV in HISS (net spin 0 μB)."]}, "run_times": ["HSE06 relaxation and search for lower electronic states in our DFT code, 3 runs (143 atoms): 37 to 51 s each on one H200.", "HSE06 in our DFT code: both charges' relaxations, the points of both curves, and the searches for lower electronic states (143 atoms): 298 s on one H200.", "HSE06 relaxation of the perfect supercell, and band edges in the primitive cell, in our DFT code (144 atoms): 19 s on one H200.", "HSE06 electron–phonon couplings with the band edges in our DFT code (143 atoms): 152 s on one H200.", "DD-r²SCAN in our DFT code: both charges' relaxations, the points of both curves, and the searches for lower electronic states (143 atoms): 440 s on one H200.", "DD-r²SCAN relaxation of the perfect supercell, and band edges in the primitive cell, in our DFT code (144 atoms): 17 s on one H200.", "HISS in our DFT code: both charges' relaxations, the points of both curves, and the searches for lower electronic states (143 atoms): 413 s on one H200.", "HISS relaxation of the perfect supercell, and band edges in the primitive cell, in our DFT code (144 atoms): 49 s on one H200.", "r²SCAN in our DFT code: both charges' relaxations, the points of both curves, and the searches for lower electronic states (143 atoms): 1,062 s on 32 vCPUs (AMD EPYC).", "r²SCAN relaxation of the perfect supercell, and band edges in the primitive cell, in our DFT code (144 atoms): 20 s on 32 vCPUs (AMD EPYC)."]}